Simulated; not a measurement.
{"formula": "Mn5Pd4Pt", "space_group": "Pmmm", "property": "Bader charges", "method": {"name": "r²SCAN, with Bader's analysis of the density", "program": "our DFT code", "known_error": "In our tests on over 100 crystals, our DFT code's and VASP's mean charges of an element differed by 0.01 e in the median, and by about 0.3 e at most, in perchlorates, where our DFT code's match a calculation with all the electrons."}, "notes": ["Sites are numbered by element in the order of the structure's list, and are given only where an element's atoms differ by 0.05 e or more.", "A Bader charge is not an oxidation state: in a salt it's usually smaller, and in an alloy it also counts how the atoms share the space.", "Our own script averages the atoms' charges, and gives any maximum of the density on a bond between two like atoms of a non-metal or metalloid to those atoms.", "Electrons between the atoms, as in an electride, count as an atom's unless the density has a maximum there.", "The values leave out spin–orbit coupling.", "The remaining notes are on the crystal's structure and ground state.", "r²SCAN can give a metal moments that are too large, or that the real one lacks, and can choose the wrong order.", "r²SCAN's large moments on Mn made several metals' volumes over 5% too large in our tests."], "values": {"mean_charges_e": {"Mn": 0.81, "Pd": -0.75, "Pt": -1.06}, "charges_of_unlike_sites_e": {"Mn1": 0.77, "Mn2": 0.78, "Mn3": 0.87}, "mean_basin_volumes_Å3": {"Mn": 11.2, "Pd": 17.8, "Pt": 19.6}}, "structure": {"cell": {"a": 2.842, "b": 3.633, "c": 14.227}, "sites": [["Mn", "1a", 0, 0, 0], ["Mn", "2q", 0, 0, 0.2], ["Mn", "2q", 0, 0, 0.4006], ["Pd", "2t", 0.5, 0.5, 0.1], ["Pd", "2t", 0.5, 0.5, 0.2995], ["Pt", "1h", 0.5, 0.5, 0.5]], "relaxed_in": "r²SCAN", "starting_structure": "a calculated one from the Alexandria database"}, "ground_state": {"method": "r²SCAN", "program": "our DFT code", "energy_above_hull_meV_per_atom": 0, "magnetic_order": "antiferromagnetic"}, "notes_on_the_results": {"notes": ["The remaining notes are on the crystal's structure and ground state.", "The crystal's relaxation began in space group P4/mmm with 10 atoms in the primitive cell, and didn't keep that symmetry."]}, "run_times": {"this_property": ["Our DFT code, r²SCAN single point with Bader charges (20 atoms, 288 k-points, spin-polarised): 50 s on 16 vCPUs (AMD EPYC)."]}}